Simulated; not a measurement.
{"formula": "ThGeSe", "space_group": "I4/mmm", "property": "electron–phonon coupling and superconductivity", "method": {"name": "An attempt at harmonic phonons and their coupling to the electrons by linear response in r²SCAN, without spin–orbit coupling", "program": "dft", "known_error": "In our tests, several metals that have been made had an imaginary phonon in PBEsol, and of the 48 that didn't, three had one in r²SCAN."}, "structure": {"cell": {"a": 4.064, "c": 17.623}, "sites": [["Th", "4e", 0, 0, 0.1323], ["Ge", "4c", 0, 0.5, 0], ["Se", "4e", 0, 0, 0.3117]], "relaxed_in": "r²SCAN", "starting_structure": "a calculated one from the Materials Project"}, "values": {"electron_phonon_coupling_lambda": null, "superconducting_temperature_K": null}, "ground_state": {"method": "r²SCAN", "program": "dft", "energy_above_hull_meV_per_atom": 0, "magnetic_order": "none"}, "notes_on_the_results": {"notes": ["No value is given. In r²SCAN it has an imaginary harmonic phonon, of 8.8i meV at Γ. The crystal may distort, or be held by its atoms' own motion, or the functional may be wrong. Over the two modes of that frequency, Ge has 99% of the atoms' mean square displacement. That displacement is 100% in the plane of a and b. Of the mean square motion between Ge and its nearest neighbours (Th and Ge), 39% is along the bonds and the rest across them. Spin–orbit coupling is left out, which may matter with Th."]}, "run_times": {"this_property": ["r²SCAN single point, 2 runs (6 atoms): 8 s (64 k-points) and 16 s (576 k-points) on 4 vCPUs (Intel Xeon).", "r²SCAN relaxation (6 atoms, 243 k-points, 2 steps): 16 s on 4 vCPUs (Intel Xeon).", "r²SCAN DFPT electron–phonon coupling with its ground state, Boltzmann resistivity and Eliashberg equations, stopped early after an imaginary phonon (6 atoms, 243 k-points, 9-point q-mesh): 2.6 min on 16 vCPUs (Intel Xeon).", "Together these used 44 vCPU-minutes."]}}